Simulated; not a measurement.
{"formula": "La4IrPS2", "space_group": "P2/m", "property": "plasma frequency and Fermi velocity", "method": {"name": "r²SCAN+rVV10", "program": "The DFT code and BoltzTraP2 26.3.1", "known_error": "In our tests on 28 metals, its plasma frequencies missed the measured ones by 13% in the median and were mostly too high, most of all in the magnets Fe and FeSn, at 1.7 and 2.6 times the measured."}, "notes": ["BoltzTraP2 interpolated the bands from 732 irreducible k-points. The sums over the Fermi surface are at 300 K, without spin–orbit coupling. The plasma frequency is Drude's, unscreened. All electrons are taken to have one mean free path λ, which isn't calculated. Correlations that make electrons heavier are left out."], "structure": {"cell": {"a": 7.306, "b": 4.177, "c": 7.304, "beta": 108.11}, "sites": [["La", "2m", 0.2426, 0, 0.7644], ["La", "2n", 0.2462, 0.5, 0.2433], ["Ir", "1a", 0, 0, 0], ["P", "1e", 0.5, 0.5, 0], ["S", "1f", 0, 0.5, 0.5], ["S", "1g", 0.5, 0, 0.5]], "relaxed_in": "r²SCAN+rVV10", "starting_structure": "a calculated one from the Alexandria database"}, "values": {"plasma_frequency_eV": 2.33, "rms_fermi_velocity_1e5_m_per_s": 2.65, "resistivity_times_mean_free_path_1e-16_ohm_m2": 26.1, "lowest_plasma_frequency_eV": 1.93, "highest_plasma_frequency_eV": 2.83, "resistivity_times_mean_free_path_along_best_axis_1e-16_ohm_m2": 18.8, "resistivity_times_mean_free_path_along_worst_axis_1e-16_ohm_m2": 33.6}, "ground_state": {"method": "r²SCAN+rVV10", "program": "dft", "energy_above_hull_meV_per_atom": 68, "magnetic_order": "none"}, "notes_on_the_results": {"notes": ["The plasma frequency is 2.83 eV along b, 2.14 at 9° from [101] and 1.93 at 9° from [10−1], with a root mean square of 2.33. On their own k-mesh, these sums have 0.78 states per eV and atom at the Fermi level.", "The resistivity times λ is 18.8 × 10⁻¹⁶ Ω m² along b, 31.1 at 5° from [101] and 33.6 at 5° from [10−1], with a harmonic mean of 26.1."]}, "run_times": {"this_property": ["r²SCAN+rVV10 single point with band energies, 5 runs (8 atoms, 240 k-points): from 13 s (bands at 100 k-points) to 20 s (bands at 732 k-points) on 16 vCPUs (AMD EPYC), summing to 81 s.", "BoltzTraP2, band interpolation and Boltzmann transport, 3 runs (8 atoms, 3 bands): from 2 s (100 irreducible k-points) to 4 s (732 irreducible k-points) on 4 vCPUs (AMD EPYC), summing to 8 s.", "Together these used 22 vCPU-minutes."]}}